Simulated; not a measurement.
{"material": "amorphous SiO₂/largely crystalline HfO₂ with an oxide layer of 50% Sr and 50% Zr, at 10.9×10¹⁴ cations/cm²", "family": "thinner and thicker dipole layers between amorphous silica and largely crystalline hafnia", "design": {"dopant": "Zr", "codopant": "Sr", "share": 50, "cations": 12}, "added_cations_1e14_per_cm2": {"Sr": 5.44, "Zr": 5.44}, "method": "Learned potentials made this structure. NEP89 quenched the two films, and PET-MAD relaxed them, and then, with every mass set to 25 u, melted the middle of the stack at 5000 K, held it at 3200 K for 4.5 ps, cooled it to 1400 K in 9 ps and then to 100 K, and relaxed it. r²SCAN at 500 eV (PAW, Γ point, dipole correction) then relaxed it for up to 12 steps, towards 0.12 eV/Å. Atoms tagged 0 stayed where the potentials put them, and those tagged 2 moved as one body. The undoped stacks' and crystalline oxides' values were calculated beforehand in the DFT code, with the same PAW files. A threshold shift is the vacuum step of a blank, which is the same stack with a layer of HfO₂, less this stack's. The blank's layer has as many cations as this one. What HSE06 adds to the blank is taken from a blank with eight. No cell was tested for whether bonds still join the silica to the hafnia.", "check_against_measurements": "At this dose the method failed its check. With La, Al and Y, mean shifts from the blank were 0.37 V off, where predicting no shift gives 0.29, though the three came out in the measured order. From the stack with no layer, which wasn't the check's zero, they were 0.20 V off. The measured values were interpolated or scaled from other doses, and the other elements and quantities are unchecked at this one. Measured with Sr alone, in other stacks: the most negative of five caps of unknown dose (Kirsch et al., Applied Physics Letters, 2008), whose shifts were 0.25 to 0.6 V in size (Sivasubramani et al., VLSI Symposium 2007). No measured shift was compared for Zr.", "limits": "There is no silicon channel, gate metal or fixed charge, and the layer was put at the interface by hand. The potentials have no explicit long-range electrostatics. PET-MAD's energies favour large dipoles more than r²SCAN's do, so it probably exaggerates differences between layers. The slab's free faces can set its gap. The melt's height is fixed by an assumed volume for each oxide, which the added thickness mostly repeats.", "note": "This is one small glass. Its step scatters from glass to glass by 0.6 to 1.2 V, depending on the layer, so only the mean of many is a prediction. A state's shares are as the DFT code divides it among the atoms, and another division would give other shares.", "zero_of_the_shifts": "The blank only adds HfO₂ to HfO₂, which should shift nothing, yet its vacuum step lies 0.41 ± 0.05 V from that of the stack with no layer, for an unknown cause. So the zero of these shifts is unsure by about that much, and those from the blank were mostly more negative than the measured ones.", "threshold_shift_of_all_cells_V": {"mean": -0.906, "standard_error": 0.074, "cells": 127, "mean_from_the_stack_with_no_layer": -0.501}, "r2SCAN": {"vacuum_step_hafnia_less_silica_eV": 0.414, "slab_gap_eV": 2.763, "highest_filled_state_shares": {"Si": 0.0, "O": 0.96, "Hf": 0.03, "Zr": 0.01, "Sr": 0.01}, "lowest_empty_state_shares": {"Si": 0.31, "O": 0.66, "Hf": 0.0, "Zr": 0.0, "Sr": 0.02}, "threshold_shift_V": -2.407, "largest_force_left_eV_per_angstrom": 0.075, "dopants": {"Sr": {"effective_coordination_number": 5.35, "oxygen_bond_angstrom": 2.545, "share_of_its_oxygens_on_Si": 0.41, "share_of_its_oxygens_on_Hf": 0.48}, "Zr": {"effective_coordination_number": 5.46, "oxygen_bond_angstrom": 2.091, "share_of_its_oxygens_on_Si": 0.15, "share_of_its_oxygens_on_Hf": 0.69}}, "Si_O_Si_bridges": 44, "oxygens_on_one_Si": 8, "O_O_bonds": 0}, "structure_from_the_learned_potentials": {"cell_angstrom": [10.5, 10.5, 31.0], "elements": "Si Si Si O O Si O Si O O O O O Si O Si O Si O O O Si O O Si O O O O O Si Si Si O Si Si O Si O O O O Si O Si O O O O O Si Si O O O Si Si O O O Si O O Si O O O O O O O O O O Hf O Hf Hf Hf O O Hf O O O O O O Hf Hf O Hf Hf O O Hf Hf O O Hf Hf Hf O O O Hf O Hf O Hf Hf O O O O O Hf O O Hf O O O O O O O O O O Hf O O O O O Hf O O Hf O O O Hf Zr Zr Sr O Zr O O Zr O O O O Sr O Zr O O Sr O O Zr O Sr Sr O O O Sr O O", "tags": "011111111000010101011101111100100011001111100111110000000001000010010111211122221121122112212122121221212111221211121122111121211211222121222221111111111111111111111111111111", "positions_angstrom": [[6.223, 4.49, 6.765], [6.493, 4.592, 9.851], [8.859, 3.429, 11.371], [3.763, 2.639, 12.309], [9.861, 6.629, 13.471], [1.903, 5.559, 10.676], [0.887, 5.054, 9.518], [0.134, 5.215, 13.258], [1.329, 5.414, 12.158], [4.187, 0.811, 6.114], [7.568, 8.087, 6.216], [6.368, 3.982, 8.292], [7.666, 4.291, 6.017], [5.102, 6.384, 13.701], [9.73, 7.758, 7.697], [4.538, 1.181, 12.26], [4.166, 2.169, 8.308], [7.276, 1.975, 13.374], [9.373, 4.705, 7.951], [4.847, 9.96, 15.512], [1.759, 9.043, 13.962], [2.082, 10.126, 12.851], [4.89, 8.663, 6.569], [1.066, 0.863, 12.761], [9.367, 7.816, 12.451], [6.099, 6.117, 10.324], [8.198, 7.139, 11.512], [6.668, 3.354, 13.886], [3.679, 10.112, 8.408], [10.27, 10.38, 7.424], [6.918, 9.408, 9.23], [9.988, 9.17, 8.438], [6.169, 7.696, 7.025], [6.127, 0.39, 8.59], [6.637, 7.391, 11.25], [4.274, 4.054, 11.686], [9.416, 6.224, 5.667], [9.2, 7.764, 6.162], [10.014, 2.982, 10.252], [3.126, 4.491, 10.594], [2.173, 9.59, 11.267], [0.045, 8.031, 11.314], [1.378, 8.415, 10.519], [8.571, 9.499, 9.115], [10.389, 3.931, 8.964], [5.844, 7.399, 12.66], [6.468, 8.977, 10.738], [7.994, 4.368, 10.384], [2.3, 7.086, 10.333], [8.932, 9.079, 13.267], [9.216, 4.729, 6.321], [3.746, 9.859, 6.788], [6.428, 7.874, 8.648], [5.076, 3.48, 6.159], [2.205, 9.547, 6.247], [0.645, 10.102, 6.091], [0.906, 2.618, 6.422], [0.977, 9.071, 9.058], [0.717, 1.18, 5.619], [5.548, 3.655, 10.778], [3.995, 2.358, 6.688], [5.842, 6.102, 6.726], [2.51, 2.918, 6.296], [4.596, 0.791, 9.07], [4.33, 0.892, 10.634], [0.59, 2.769, 8.042], [10.373, 3.712, 5.745], [3.624, 0.144, 13.044], [10.183, 8.895, 5.396], [2.343, 9.694, 18.804], [8.08, 1.197, 14.494], [6.036, 5.779, 14.826], [9.661, 4.73, 23.782], [8.355, 3.19, 21.344], [1.402, 7.889, 18.137], [4.404, 6.328, 21.922], [0.912, 0.594, 24.075], [6.161, 8.503, 25.172], [2.657, 3.256, 25.174], [6.161, 9.977, 23.782], [4.426, 3.588, 22.173], [9.714, 1.782, 20.955], [6.16, 2.004, 23.589], [0.559, 3.193, 21.3], [5.559, 6.984, 19.568], [4.409, 1.96, 25.547], [0.911, 1.965, 25.547], [0.547, 0.408, 22.004], [6.397, 3.586, 21.711], [9.66, 3.258, 25.174], [2.662, 9.98, 23.788], [9.556, 9.106, 21.65], [6.158, 3.255, 25.174], [3.569, 8.967, 20.901], [0.911, 7.213, 25.548], [9.664, 8.507, 25.176], [6.336, 7.279, 21.427], [2.661, 2.007, 23.588], [10.1, 7.098, 18.47], [4.41, 0.593, 24.074], [4.408, 5.841, 24.067], [1.296, 0.801, 17.683], [6.164, 7.253, 23.585], [8.247, 7.734, 16.336], [7.906, 1.96, 25.545], [4.775, 8.915, 19.069], [10.37, 1.842, 16.76], [2.48, 3.626, 21.713], [7.912, 7.21, 25.541], [0.91, 5.846, 24.071], [8.765, 8.806, 17.855], [0.907, 4.407, 25.6], [7.352, 5.498, 21.896], [1.348, 5.659, 21.927], [4.4, 5.178, 12.805], [4.409, 4.401, 25.595], [2.616, 7.215, 21.401], [8.334, 7.657, 21.297], [9.667, 2.009, 23.59], [2.661, 8.505, 25.174], [5.063, 0.414, 18.906], [5.692, 4.069, 19.803], [3.947, 8.202, 17.42], [6.84, 9.157, 18.582], [7.909, 4.402, 25.596], [8.349, 10.43, 16.719], [9.663, 9.979, 23.787], [8.252, 0.364, 21.907], [0.246, 9.48, 17.377], [6.16, 4.727, 23.782], [7.1, 0.157, 20.044], [3.122, 1.919, 17.93], [4.412, 7.208, 25.54], [2.659, 7.256, 23.587], [9.671, 7.259, 23.588], [6.161, 2.041, 16.877], [7.909, 5.842, 24.069], [0.94, 8.467, 21.147], [2.657, 4.729, 23.785], [7.91, 0.591, 24.074], [4.413, 9.65, 25.599], [7.909, 9.651, 25.6], [0.913, 9.655, 25.604], [4.381, 5.425, 19.036], [2.036, 10.388, 20.68], [3.22, 8.737, 15.571], [9.592, 5.325, 20.882], [6.028, 1.73, 20.828], [4.436, 2.264, 19.623], [2.42, 0.154, 16.061], [8.378, 1.674, 19.13], [8.331, 1.889, 17.124], [4.241, 2.9, 15.287], [4.668, 4.886, 17.206], [0.698, 1.116, 19.57], [8.124, 2.153, 11.95], [10.246, 0.065, 14.815], [0.64, 4.708, 14.655], [6.091, 3.921, 15.797], [6.018, 1.045, 12.793], [2.671, 6.709, 19.423], [9.498, 5.807, 16.231], [9.578, 4.214, 12.541], [3.08, 4.039, 19.841], [4.306, 1.263, 16.355], [6.086, 9.218, 21.043], [7.068, 9.282, 14.888], [2.838, 5.043, 15.508], [3.092, 1.6, 20.974], [1.762, 7.194, 16.366], [7.975, 3.896, 16.54], [1.686, 1.751, 10.717], [9.107, 9.767, 19.854], [3.887, 7.165, 14.396]]}, "structure_after_r2SCAN": {"cell_angstrom": [10.5, 10.5, 31.0], "elements": "Si Si Si O O Si O Si O O O O O Si O Si O Si O O O Si O O Si O O O O O Si Si Si O Si Si O Si O O O O Si O Si O O O O O Si Si O O O Si Si O O O Si O O Si O O O O O O O O O O Hf O Hf Hf Hf O O Hf O O O O O O Hf Hf O Hf Hf O O Hf Hf O O Hf Hf Hf O O O Hf O Hf O Hf Hf O O O O O Hf O O Hf O O O O O O O O O O Hf O O O O O Hf O O Hf O O O Hf Zr Zr Sr O Zr O O Zr O O O O Sr O Zr O O Sr O O Zr O Sr Sr O O O Sr O O", "tags": "011111111000010101011101111100100011001111100111110000000001000010010111211122221121122112212122121221212111221211121122111121211211222121222221111111111111111111111111111111", "positions_angstrom": [[6.223, 4.49, 6.765], [6.457, 4.601, 9.851], [8.808, 3.422, 11.34], [3.766, 2.602, 12.319], [9.805, 6.63, 13.414], [1.886, 5.539, 10.711], [0.864, 5.049, 9.546], [0.065, 5.208, 13.248], [1.308, 5.393, 12.191], [4.187, 0.811, 6.114], [7.568, 8.087, 6.216], [6.368, 3.982, 8.292], [7.666, 4.291, 6.017], [5.042, 6.365, 13.702], [9.73, 7.758, 7.697], [4.521, 1.135, 12.27], [4.166, 2.169, 8.308], [7.219, 1.973, 13.355], [9.373, 4.705, 7.951], [4.724, 9.923, 15.518], [1.681, 8.995, 13.908], [2.046, 10.099, 12.843], [4.89, 8.663, 6.569], [1.048, 0.849, 12.759], [9.321, 7.822, 12.406], [6.045, 6.122, 10.309], [8.163, 7.142, 11.45], [6.521, 3.317, 13.84], [3.679, 10.112, 8.408], [10.27, 10.38, 7.424], [6.913, 9.408, 9.241], [9.988, 9.17, 8.438], [6.169, 7.696, 7.025], [6.127, 0.39, 8.59], [6.595, 7.385, 11.253], [4.254, 4.018, 11.689], [9.416, 6.224, 5.667], [9.2, 7.764, 6.162], [9.963, 2.967, 10.22], [3.075, 4.433, 10.614], [2.154, 9.581, 11.254], [0.005, 8.028, 11.27], [1.363, 8.401, 10.518], [8.571, 9.499, 9.115], [10.389, 3.931, 8.964], [5.824, 7.379, 12.672], [6.431, 8.976, 10.735], [7.959, 4.386, 10.368], [2.283, 7.063, 10.348], [8.874, 9.087, 13.208], [9.216, 4.729, 6.321], [3.746, 9.859, 6.788], [6.428, 7.874, 8.648], [5.076, 3.48, 6.159], [2.205, 9.547, 6.247], [0.645, 10.102, 6.091], [0.906, 2.618, 6.422], [0.977, 9.071, 9.058], [0.717, 1.18, 5.619], [5.509, 3.644, 10.746], [3.995, 2.358, 6.688], [5.842, 6.102, 6.726], [2.51, 2.918, 6.296], [4.596, 0.791, 9.07], [4.325, 0.874, 10.631], [0.59, 2.769, 8.042], [10.373, 3.712, 5.745], [3.593, 0.099, 13.032], [10.183, 8.895, 5.396], [2.177, 9.628, 18.805], [8.07, 1.238, 14.462], [5.952, 5.721, 14.819], [9.324, 4.691, 23.746], [8.063, 3.146, 21.308], [1.189, 7.848, 18.058], [4.073, 6.241, 21.9], [0.575, 0.556, 24.039], [5.824, 8.464, 25.136], [2.32, 3.218, 25.139], [5.824, 9.938, 23.747], [4.118, 3.43, 22.029], [9.417, 1.73, 20.914], [5.823, 1.966, 23.554], [0.279, 3.12, 21.219], [5.229, 6.95, 19.556], [4.072, 1.921, 25.512], [0.574, 1.926, 25.512], [0.212, 0.358, 21.979], [6.114, 3.549, 21.681], [9.324, 3.22, 25.139], [2.325, 9.941, 23.753], [9.243, 9.056, 21.638], [5.821, 3.216, 25.138], [3.263, 8.894, 20.933], [0.574, 7.174, 25.512], [9.327, 8.469, 25.14], [6.01, 7.247, 21.406], [2.324, 1.968, 23.553], [9.886, 7.06, 18.405], [4.074, 0.554, 24.038], [4.071, 5.802, 24.032], [1.14, 0.757, 17.694], [5.827, 7.214, 23.55], [8.082, 7.73, 16.259], [7.57, 1.921, 25.51], [4.471, 8.903, 19.073], [10.24, 1.808, 16.749], [2.153, 3.615, 21.694], [7.575, 7.171, 25.505], [0.573, 5.807, 24.036], [8.539, 8.782, 17.816], [0.57, 4.368, 25.565], [7.03, 5.467, 21.866], [1.022, 5.596, 21.89], [4.363, 5.18, 12.759], [4.072, 4.362, 25.56], [2.298, 7.148, 21.363], [7.994, 7.629, 21.278], [9.33, 1.97, 23.555], [2.324, 8.466, 25.138], [4.817, 0.39, 18.834], [5.403, 4.041, 19.784], [3.72, 8.116, 17.395], [6.592, 9.113, 18.508], [7.572, 4.364, 25.561], [8.185, 10.405, 16.674], [9.326, 9.941, 23.752], [7.946, 0.306, 21.854], [0.06, 9.452, 17.344], [5.823, 4.688, 23.746], [6.83, 0.109, 19.966], [2.919, 1.903, 17.927], [4.075, 7.169, 25.505], [2.322, 7.218, 23.552], [9.334, 7.22, 23.553], [6.054, 1.97, 16.806], [7.572, 5.803, 24.034], [0.633, 8.406, 21.164], [2.321, 4.69, 23.75], [7.574, 0.552, 24.039], [4.076, 9.611, 25.563], [7.572, 9.613, 25.564], [0.576, 9.616, 25.569], [4.11, 5.366, 18.997], [1.725, 10.302, 20.7], [3.11, 8.699, 15.563], [9.279, 5.283, 20.84], [5.783, 1.684, 20.774], [4.134, 2.218, 19.709], [2.279, 0.081, 16.068], [8.165, 1.624, 19.09], [8.203, 1.858, 17.089], [4.096, 2.825, 15.298], [4.503, 4.83, 17.174], [0.442, 0.997, 19.54], [8.045, 2.162, 11.91], [10.183, 0.017, 14.817], [0.507, 4.677, 14.651], [5.931, 3.858, 15.8], [6.005, 0.966, 12.785], [2.389, 6.664, 19.384], [9.328, 5.798, 16.194], [9.543, 4.203, 12.496], [2.781, 4.001, 19.816], [4.174, 1.203, 16.418], [5.767, 9.181, 20.942], [6.957, 9.322, 14.834], [2.702, 5.009, 15.481], [2.782, 1.486, 20.983], [1.56, 7.149, 16.291], [7.822, 3.868, 16.53], [1.663, 1.786, 10.772], [8.84, 9.692, 19.822], [3.805, 7.131, 14.365]]}, "run_times": ["melt and quench of 2 cells with the learned potential PET-MAD, 64 runs (174 atoms): 2,868 to 5,263 s each on 4 vCPUs (AMD EPYC, Intel Xeon).", "r²SCAN relaxation, 127 runs (174 atoms): 126 to 1,047 s each on 16 vCPUs (AMD EPYC, Intel Xeon).", "HSE06 single point, 4 runs (174 atoms): 421 to 773 s each on 16 vCPUs (AMD EPYC)."]}